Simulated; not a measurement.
{"formula": "Hf3Ge2", "space_group": "P4/mbm", "property": "dilute substitutional solute", "of": {"solute": "Ti"}, "method": {"name": "r²SCAN supercell, relaxed in a fixed cell and corrected for its strain", "program": "dft", "known_error": "In pure non-magnetic metals, plain r²SCAN missed 22 measured heats of solution by 0.13 eV on average and up to 0.5, 32 changes of volume by 0.6 Å³ and up to 3.8, with transition metals' the worst, and 18 bindings with a vacancy by 0.07 eV and up to 0.2, and all three heats at saturation were 0.3 to 0.7 eV too high; no compound was checked."}, "notes": ["One atom of Ti took the place of one of Hf or Ge in a supercell of 60 atoms that repeats every 10.1 Å, and the atoms were relaxed in the fixed cell. Each of three unlike sites was calculated.", "An element's sites are numbered in the order in which the structure lists them.", "The values leave out spin–orbit coupling."], "structure": {"cell": {"a": 7.115, "c": 3.703}, "sites": [["Hf", "2a", 0, 0, 0], ["Hf", "4h", 0.1698, 0.6698, 0.5], ["Ge", "4g", 0.3692, 0.8692, 0]], "relaxed_in": "r²SCAN", "starting_structure": "a calculated one from the Materials Project"}, "values": {"replaces": "Hf", "site": ["Hf", "2a", 0, 0, 0], "heat_of_solution_from_its_element_eV": -0.57, "chemical_potential_of_the_replaced_atom_for_that_heat_from_its_element_eV": -0.72, "heat_of_solution_at_saturation_eV": 0.37, "change_of_volume_Å3_per_solute_atom": -4.1}, "ground_state": {"method": "r²SCAN", "program": "dft", "energy_above_hull_meV_per_atom": 0, "magnetic_order": "none"}, "notes_on_the_results": {"notes": ["Its heat of solution on Hf1 is −0.57 eV, counted from ω-Ti (space group P6/mmm, lower in r²SCAN than its usual form), so dissolving it gives off heat. That is for the growth of the host that favours the solute most, with a chemical potential, counted from the element at 0 K, of −0.72 eV for Hf, in equilibrium with solid Hf₅Ge₄ from the Materials Project. The heat would be −0.43 eV on Hf2 and 1.69 eV on Ge, in the growth that favours each. So those differences needn't be site preferences. The Ti prefers the site of Hf1 to that of Ge by 2.58 eV where the host is grown poorest in Hf, and the site of Hf1 to that of Ge by 2.05 eV where it is poorest in Ge. At saturation the heat on Hf1 is 0.37 eV, with chemical potentials, counted from the elements at 0 K, of −0.94 eV for Ti and −0.72 eV for Hf, in equilibrium with solid Hf₅Ge₄ from the Materials Project and solid Hf₃Ti₂Ge₃ from OQMD. That heat depends on how stable solid Hf₃Ti₂Ge₃ really is, for which only a predicted structure was used. The higher the heat at saturation, the less dissolves.", "With the Ti on Hf1, relaxing moves the nearest atoms: 4 Ge by 0.04 Å inwards; 8 Hf by 0.01 Å inwards. The Ti stays on the site, and as nearest neighbours has 4 Ge at 2.74 Å and 8 Hf at 3.21 Å. By the cell's stress and the host's bulk modulus, each atom of Ti would shrink the crystal by 4.1 Å³, or 22% of a mean atom's volume. The Ti has next to no moment.", "On Hf2 the Ti would change the volume by −3.9 Å³, and has 6 Ge at 2.69 to 2.80 Å and 4 Hf at 3.21 Å. On Ge it would change the volume by +5.5 Å³, and has 1 Ge at 2.56 Å and 8 Hf at 2.81 to 2.86 Å.", "No site between the atoms was calculated. Each cell was relaxed again after the Ti had been pushed 0.3 Å off its place, so that no symmetry could hold it. That gained no more than 0.02 eV. A lower form may still have been missed. Zero-point motion and the entropy of vibrations are left out."]}, "run_times": {"this_property": ["Choice of a supercell: 2 s on 16 vCPUs (AMD EPYC).", "r²SCAN single point, 3 runs (10 atoms, 768 k-points): 25 to 27 s each on 4 vCPUs (AMD EPYC), summing to 78 s.", "r²SCAN single point, 6 runs (60 atoms): from 93 s (3×3×3 k-mesh, spin-polarised) to 5.8 min (128 k-points) on 16 vCPUs (AMD EPYC), summing to 22 min.", "r²SCAN relaxation in a fixed cell, 9 runs (60 atoms, 3×3×3 k-mesh): from 57 s (4 steps) to 6.6 min (6 steps) on 16 vCPUs (AMD EPYC), summing to 27 min.", "Together these used 13 vCPU-hours.", "Its runs, timed or not, include those on the perfect crystal, but not any shared ones behind its elements' energies and its competing phases."]}}